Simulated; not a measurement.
{"formula": "Mg3Ni8Sn", "space_group": "R3m", "property": "optical response and colour of a metal", "method": {"name": "r²SCAN", "program": "dft", "known_error": "In our tests on 21 metals, its reflectance near 633 nm missed the measured one by 4 percentage points in the median, but by 19 to 28 in copper, TiN and AuAl₂, and in an earlier test by 38 in VN."}, "notes": ["The spectrum is that of independent particles, without local fields or spin–orbit coupling. The free electrons' damping isn't calculated, but taken as 0.1 eV. The transitions between bands are smeared by 0.1 eV, and their lifetimes, which would smooth peaks and dips, are left out.", "A reflectance is a flat surface's at normal incidence, and the colour is that of its mirror reflection in daylight. They and ε are means over polarisations. The film is free-standing and has that mean ε, and the sunlight is AM1.5G. The sphere is far smaller than the wavelength, and a value for a range is a mean over photon energy.", "The lowest plasmon is taken as the first energy at which ε₁ rises through zero with an ε₂ under 2, or under 5 if that zero is sharp. The strongest peak of energy loss can lie far higher. Over 8 eV ε₁ often grazes zero, so the plasmon can be many eV wide, and another zero could have counted. Its energy hasn't been tested against measurement."], "values": {"unscreened_plasma_energy_of_free_electrons_eV": 3.92, "polarisation_of_plasmon_and_onset": "none, as they are those of the mean ε", "lowest_plasmon_eV": 13.37, "interband_onset_eV": null, "reflectance_percent": {"450 nm": 49, "550 nm": 65, "633 nm": 67, "650 nm": 67}, "permittivity_at_633_nm": {"ε1": -11, "ε2": 16}, "interband_ε2": {"0.5 eV": 115, "0.75 eV": 51, "1 eV": 41, "1.25 eV": 28, "1.5 eV": 25, "2 eV": 16, "3 eV": 8.3, "5 eV": 7.2}, "plasmonic_quality_−ε1/ε2_at_633_nm": 0.68, "colour_CIELAB": {"L*": 84, "a*": -3, "b*": 12, "C*": 13}, "sunlight_absorbed_by_an_opaque_piece_percent": 33, "daylight_through_a_10_nm_film_percent": 30, "width_of_hyperbolic_range_eV": 0.0, "absorption_of_a_small_sphere_in_water_um2_per_um3": {"400 to 700 nm": 23, "700 to 1350 nm": 4.3}, "mean_interband_ε2_from_800_to_2500_nm": 45}, "structure": {"cell": {"a": 4.791, "c": 23.507}, "sites": [["Mg", "3a", 0, 0, 0], ["Mg", "3a", 0, 0, 0.1238], ["Mg", "3a", 0, 0, 0.4959], ["Ni", "3a", 0, 0, 0.3107], ["Ni", "3a", 0, 0, 0.8102], ["Ni", "9b", 0.1661, 0.8339, 0.8936], ["Ni", "9b", 0.1673, 0.8327, 0.3939], ["Sn", "3a", 0, 0, 0.6217]], "relaxed_in": "r²SCAN", "starting_structure": "a calculated one from the Alexandria database"}, "ground_state": {"method": "r²SCAN", "program": "dft", "energy_above_hull_meV_per_atom": 39, "magnetic_order": "none"}, "notes_on_the_results": {"notes": ["The mean ε₁ first rises through zero at 3.33 eV, but with an ε₂ of 8.0 that is too damped to count as a plasmon. The lowest zero that is sharp, or has little loss, is the plasmon at 13.37 eV.", "Up to 8 eV, the mean ε₂ of the transitions between bands has a local peak of 12 at 4.2 eV. It is already over 1 at 0.3 eV, the lowest energy that is looked at, so no onset is given. A clear window, in which it stays under 1 just above the plasmon, is looked for only where the plasmon lies under 5 eV.", "Between 0.5 and 5 eV, a small sphere of it in water absorbs with its most prominent peak at 3.16 eV, where its cross-section for each volume is 39 μm² per μm³ and ε is −0.88 + 7.5i for the polarisation that absorbs most. By 5 eV that cross-section has risen further, to 72. The sphere's plasmon needs ε₁ near −3.5 and a small ε₂.", "From 3.27 eV to 3.36 eV, ε₁ is negative for one polarisation and positive for another. But to count as hyperbolic it has to be larger in size than ε₂ in both, and no such range is 0.05 eV wide. Within that stretch it comes nearest at 3.31 eV, where ε is −0.29 + 8.1i across c and 0.29 + 7.7i along c."]}, "run_times": {"this_property": ["r²SCAN single point with independent-particle optics (12 atoms, 500 k-points, 186 bands, k·p interpolation between the k-points): 3.8 min on 4 vCPUs (Intel Xeon)."]}}